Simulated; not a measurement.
{"formula": "CsZnScTe2Se", "space_group": "Cmcm", "property": "orbital make-up of the electronic states", "method": {"name": "r²SCAN+rVV10, with Löwdin's projections of the states", "program": "our DFT code", "known_error": "In our tests on 61 crystals, our DFT code and VASP agreed within 0.05 eV on a centre and 1 point on a share nine times in ten, but another choice of orbitals often changes a share by 10 to 60% of itself, and typically moves a centre by 0.1 eV, or by 0.3 for an early metal's d and 0.7 for a metal's p."}, "notes": ["Our DFT code projects the states on free atoms' orbitals, made orthogonal by Löwdin's method, and our own script averages over energy, so counts and shares are approximate.", "A shell's centre is the mean energy of the middle 80% of its filled states, over all its element's atoms, and its marks are the means around their 10% and 90% points. Its count includes its share of the bonds, so a formally empty shell has one too.", "In our tests against measurement (in arXiv:1505.05245 and arXiv:2007.11150), r²SCAN put the d states of Zn and Cd 1.6 to 3.2 eV too high.", "Energies are from the valence-band top, and states are counted down to −17 eV. A shell may have gaps between its marks, so its centre is a mean and needn't be a level. Weight in a distant band can pull a mark far out, and the centre too.", "The shares of the highest filled and the lowest empty state are means over any states that are degenerate with them. Those within 0.3 eV can differ, since a flatter band nearby can outweigh that state.", "The rest of the states lies in shells that aren't named, such as most elements' outer s, or in no orbital, as between the atoms. Most metals' empty p shells aren't projected on, so their neighbours' counts and shares take in part of that weight.", "The empty d shell of Cs isn't projected on, so the other atoms' shares take in part of that weight.", "The d shell of Sc is wide enough to take in part of the neighbours' states, so its weight in the filled states can be too high.", "These states are calculated without spin–orbit coupling, which would split Cs 5p, Se 4p and Te 5p.", "The remaining notes are on the crystal's structure and ground state.", "The gap in r²SCAN+rVV10 is typically 20 to 30% too narrow, by our tests.", "With spin–orbit coupling a gap in r²SCAN+rVV10 is usually too narrow, so it needn't be nearer the real one than the gap without."], "structure": {"cell": {"a": 4.155, "b": 16.461, "c": 10.866}, "sites": [["Cs", "4c", 0, 0.2646, 0.25], ["Zn", "4c", 0, 0.5379, 0.25], ["Sc", "4a", 0, 0, 0], ["Te", "8f", 0, 0.3785, 0.5465], ["Se", "4c", 0, 0.952, 0.25]], "relaxed_in": "r²SCAN+rVV10", "starting_structure": "a calculated one from the Open Quantum Materials Database"}, "values": {"filled_shells": {"Cs 5p": {"electrons_per_atom": 6.0, "centre_eV": -8.68, "lower_mark_eV": -9.0, "upper_mark_eV": -8.4}, "Zn 3d": {"electrons_per_atom": 10.0, "centre_eV": -7.04, "lower_mark_eV": -7.2, "upper_mark_eV": -6.9}, "Sc 3d": {"electrons_per_atom": 1.7, "centre_eV": -2.34, "lower_mark_eV": null, "upper_mark_eV": -1.2}, "Te 5s": {"electrons_per_atom": 1.8, "centre_eV": -10.71, "lower_mark_eV": -11.1, "upper_mark_eV": -8.2}, "Te 5p": {"electrons_per_atom": 4.9, "centre_eV": -1.97, "lower_mark_eV": -3.9, "upper_mark_eV": -0.8}, "Se 4p": {"electrons_per_atom": 5.0, "centre_eV": -2.82, "lower_mark_eV": -5.0, "upper_mark_eV": -1.2}}, "shares_within_0.3_eV_of_the_valence_band_top_percent": {"Te 5p": 80, "Se 4p": 13, "Sc 3d": 3, "Zn 3d": 1, "the rest": 2}, "shares_within_0.3_eV_of_the_conduction_band_bottom_percent": {"Sc 3d": 83, "Te 5p": 6, "the rest": 9}, "shares_of_the_highest_filled_state_percent": {"Te 5p": 80, "Se 4p": 17, "Zn 3d": 1, "the rest": 1}, "shares_of_the_lowest_empty_state_percent": {"Sc 3d": 78, "Te 5p": 4, "the rest": 17}}, "ground_state": {"method": "r²SCAN+rVV10", "program": "our DFT code", "energy_above_hull_meV_per_atom": 16, "magnetic_order": "none"}, "notes_on_the_results": {"notes": ["Part of Sc 3d lies far down, among the s bands, which pull its lower mark down to −7.3 eV, so that isn't given as a value.", "The highest energy at which Cs 5p holds most of the states is −8.38 eV, and the next band begins 1.15 eV above that."]}, "run_times": {"this_property": ["Our DFT code, r²SCAN+rVV10 single point with density of states (12 atoms, 108 k-points, 980-point k-mesh for the density of states): 52 s on 16 vCPUs (Intel Xeon)."]}}